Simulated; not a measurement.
{"formula": "Hg2OCl", "space_group": "C2/c", "property": "relaxed structure and formation energy", "method": {"name": "r²SCAN+rVV10", "program": "dft", "known_error": "On layered crystals in our tests, it missed measured formation enthalpies by 0.08 eV per atom and volumes by 1.9% on average. Its competing phases and elements may have used any of our builds. Put on one zero, their energies agreed within 0.13 meV per atom in nine of ten, but about one magnetic run in fifty ended in another state."}, "notes": ["The values with spin–orbit coupling rest on a further run, with no atom moved. All the others leave it out.", "The hull is built from a list of measured and predicted phases of these elements, in the same method. Most of those were relaxed by a learned potential and then loosely by DFT, which in a few left the potential's cell as it was.", "A label such as Hg1 counts that element's sites, in the structure's order.", "The formation energy is relative to solid Hg, O₂ molecules and Cl₂ molecules.", "The gap in r²SCAN+rVV10 is typically 20 to 30% too narrow, by our tests."], "caution": "Some of these results are doubtful; see the notes after them.", "structure": {"cell": {"a": 11.902, "b": 6.576, "c": 9.459, "beta": 106.7}, "sites": [["Hg", "4c", 0.25, 0.25, 0], ["Hg", "4e", 0, 0.6641, 0.25], ["Hg", "8f", 0.0448, 0.22, 0.3921], ["O", "8f", 0.0844, 0.3473, 0.9685], ["Cl", "8f", 0.1867, 0.1458, 0.6381]], "relaxed_in": "r²SCAN+rVV10", "before_relaxation": {"source": "a calculated one from the Materials Project", "space_group": "C2/c", "cell": {"a": 12.52, "b": 7.406, "c": 9.746, "beta": 107.03}, "sites": [["Hg", "4c", 0.25, 0.25, 0], ["Hg", "4e", 0, 0.6966, 0.25], ["Hg", "8f", 0.0456, 0.2395, 0.3897], ["O", "8f", 0.0859, 0.3134, 0.9646], ["Cl", "8f", 0.1795, 0.1699, 0.6261]]}}, "values": {"formation_energy_eV_per_atom": -0.549, "energy_above_hull_meV_per_atom": 52, "cohesive_energy_eV_per_atom": 1.96, "band_gap_eV": 2.19, "gap_is_direct": false, "least_direct_gap_eV": 2.47, "density_g_per_cm3": 8.48, "volume_Å3_per_atom": 22.16, "magnetic_order": "none", "formation_energy_with_spin_orbit_eV_per_atom": -0.547, "band_gap_with_spin_orbit_eV": 2.18, "least_direct_gap_with_spin_orbit_eV": 2.46, "dimensions_of_bonding": 2, "is_polar": false, "nearest_neighbours_Å": {"Hg–O": 2.01, "Hg–Cl": 2.5}, "neighbours": {"Hg1": "2 O at 2.01 Å (180° apart) and 2 Cl at 3.10 Å [HgO₂Cl₂, flat, with angles of 89, 91 and 180°; 2 more Cl at 3.36 Å]", "Hg2": "2 O at 2.02 Å (176° apart) and 2 Cl at 3.00 Å [HgO₂Cl₂, with angles of 82, 100, 131 and 176°]", "Hg3": "1 O at 2.44 Å, 1 Cl at 2.50 Å and 1 Hg at 2.59 Å [1 more O at 2.94 Å]", "O": "3 Hg (1 at 2.01, 1 at 2.02 and 1 at 2.44 Å, the nearest two 108° apart)", "Cl": "3 Hg (1 at 2.50, 1 at 3.00 and 1 at 3.10 Å)"}, "lowest_mixture_of_other_formulas": [{"formula": "HgCl", "space_group": "I4/mmm", "share_of_atoms": 0.5, "formation_energy_eV_per_atom": -0.738, "structure_is_from": "the Materials Project"}, {"formula": "HgO", "space_group": "Pnma", "share_of_atoms": 0.5, "formation_energy_eV_per_atom": -0.448, "structure_is_from": "the Materials Project"}], "energy_above_that_mixture_meV_per_atom": 44}, "measured": ["Measured: density 9.31 g/cm³ (terlinguaite, X-ray).", "Measured: volume 20.11 Å³/atom (diffraction).", "Measured: volume 20.19 Å³/atom (diffraction).", "Measured: volume 20.13 Å³/atom (diffraction)."], "notes_on_the_results": {"notes": ["DFT reaches this structure both by itself and after a learned potential has taken the relaxation's first steps. No distortion of lower symmetry was looked for, except any that an order of spins or orbitals brings, so the crystal may be unstable against one.", "In a separate calculation of its elastic constants at 0 K, a strain lowered the structure's energy, so it came out mechanically unstable. These values are for it undistorted.", "Through its 2 O and 2 Cl, Hg1 shares corners with 8 Hg (Hg–O/Cl–Hg 87 to 143°). Through its 2 O and 2 Cl, Hg2 shares edges with 2 Hg, and corners with 4 Hg (Hg–O/Cl–Hg 108 to 143°). Through its 1 O and 1 Cl, Hg3 shares an edge with 1 Hg, and corners with 2 Hg (Hg–Cl/O–Hg 87 to 124°).", "The strongest bonds, judged by their lengths, form layers, and the shortest contact between those is Hg–O at 2.94 Å.", "The crystal lies 52 meV per atom above another structure of this formula, a measured one (COD 9012342) in space group C2/c too but with its atoms arranged differently. That structure has a formation energy of −0.601 eV per atom and 20.3 Å³ per atom, and is listed with 16 atoms in its primitive cell. On its own mesh of k-points, that structure's gap is 2.1 eV in r²SCAN+rVV10.", "No moments survive from a start with parallel spins.", "The band gap is indirect, from a point near k = (0.84, 0, −0.17) to a point near k = (0.2, 0.05, −0.53). The least direct gap lies at a point near k = (0.25, 0.05, −0.47). Here k is in the reciprocal axes of the conventional cell."]}, "run_times": {"relaxation_and_ground_state": ["The learned potential PET-MAD, first guess at the structure, which DFT may not use (16 atoms): 16 s on 4 vCPUs (AMD EPYC).", "r²SCAN+rVV10 single point, 3 runs (16 atoms): from 9 s (18 k-points) to 20 s (24 k-points, spin-polarised) on 4 vCPUs (AMD EPYC), summing to 48 s.", "r²SCAN+rVV10 relaxation, 5 runs (16 atoms): from 7 s (30 k-points, 2 steps) to 18 s (18 k-points, 11 steps) on 16 vCPUs (AMD EPYC), summing to 64 s.", "r²SCAN+rVV10 single point with band energies, 3 runs (16 atoms, 30 k-points): from 9 s (bands at 15 k-points) to 10 s (bands at 41 k-points) on 16 vCPUs (AMD EPYC), summing to 29 s.", "r²SCAN+rVV10+SOC single point with band energies (16 atoms, 18 k-points, bands at 14 k-points): 19 s on 16 vCPUs (AMD EPYC).", "Together these used 34 vCPU-minutes."]}}